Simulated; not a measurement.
{"formula": "HfNi12Al3", "space_group": "P4/mmm", "property": "orbital make-up of the electronic states", "method": {"name": "r²SCAN, with Löwdin's projections of the states", "program": "our DFT code", "known_error": "In our tests on 61 crystals, our DFT code and VASP agreed within 0.05 eV on a centre and 1 point on a share nine times in ten, but another choice of orbitals often changes a share by 10 to 60% of itself, and typically moves a centre by 0.1 eV, or by 0.3 for an early metal's d and 0.7 for a metal's p."}, "notes": ["Our DFT code projects the states on free atoms' orbitals, made orthogonal by Löwdin's method, and our own script averages over energy, so counts and shares are approximate.", "A shell's centre is the mean energy of the middle 80% of its filled states, over all its element's atoms, and its marks are the means around their 10% and 90% points. Its count includes its share of the bonds, so a formally empty shell has one too.", "Energies are from the Fermi level, and states are counted down to −12 eV, or −17 for Hf 5d and Al 3p. A shell may have gaps between its marks, so its centre is a mean and needn't be a level. Weight in a distant band can pull a mark far out, and the centre too.", "Densities of states are of both spins, and are converged to about 5%, except beside narrow peaks and in dips. Those at the Fermi level are averaged over about 0.1 eV, so beside a steep edge they take in its tail.", "The rest of the states lies in shells that aren't named, such as most elements' outer s, or in no orbital, as between the atoms. Most metals' empty p shells aren't projected on, so their neighbours' counts and shares take in part of that weight.", "These states are calculated without spin–orbit coupling, which would split Hf 5d.", "The remaining notes are on the crystal's structure and ground state.", "r²SCAN can give a metal moments that are too large, or that the real one lacks, and can choose the wrong order."], "caution": "The crystal's structure or ground state is in some doubt; see the notes after the results.", "values": {"filled_shells": {"Hf 5d": {"electrons_per_atom": 3.3, "centre_eV": -3.25, "lower_mark_eV": -5.1, "upper_mark_eV": -1.1}, "Ni 3d": {"electrons_per_atom": 8.9, "centre_eV": -2.05, "lower_mark_eV": -3.8, "upper_mark_eV": -0.7}, "Al 3p": {"electrons_per_atom": 2.4, "centre_eV": -4.33, "lower_mark_eV": -7.3, "upper_mark_eV": -1.7}}, "states_at_the_fermi_level_per_eV_per_atom": 0.55, "mean_states_per_eV_per_atom_in_ranges_from_the_fermi_level": {"−1.5 to 0 eV": 1.79, "−0.3 to 0 eV": 0.51, "0 to 0.3 eV": 0.53, "0 to 1.5 eV": 0.42}, "shares_at_the_fermi_level_percent": {"Ni 3d": 86, "Al 3p": 4, "Hf 5d": 2, "the rest": 9}, "states_at_the_fermi_level_per_eV_per_atom_of_its_element": {"Hf 5d": 0.15, "Ni 3d": 0.63, "Al 3p": 0.12}}, "structure": {"cell": {"a": 3.589, "c": 14.118}, "sites": [["Hf", "1a", 0, 0, 0], ["Ni", "1c", 0.5, 0.5, 0], ["Ni", "1d", 0.5, 0.5, 0.5], ["Ni", "2h", 0.5, 0.5, 0.2559], ["Ni", "4i", 0, 0.5, 0.1347], ["Ni", "4i", 0, 0.5, 0.3776], ["Al", "1b", 0, 0, 0.5], ["Al", "2g", 0, 0, 0.2565]], "relaxed_in": "r²SCAN", "starting_structure": "a calculated one from the Materials Project"}, "ground_state": {"method": "r²SCAN", "program": "our DFT code", "energy_above_hull_meV_per_atom": 7, "magnetic_order": "ferromagnetic", "kind_of_order_is_decided_in_this_method": false}, "notes_on_the_results": {"notes": ["Within 1.5 eV of the Fermi level the density of states, per eV and atom and averaged over about 0.1 eV, is highest (2.94) at −1.35 eV. Within 1.5 eV of the Fermi level it is lowest (0.22) at +0.55 eV.", "The remaining notes are on the crystal's structure and ground state.", "The magnetic order is undecided, since the lowest states are too close to rank with confidence."]}, "run_times": {"this_property": ["Our DFT code, r²SCAN single point with density of states (16 atoms, 300 k-points, 1,620-point k-mesh for the density of states, spin-polarised): 1.8 min on 16 vCPUs (Intel Xeon)."]}}